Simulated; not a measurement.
{"formula": "In2ZrF6", "space_group": "P-3m1", "property": "relaxed structure and formation energy", "method": {"name": "r²SCAN", "program": "dft", "known_error": "On layered and molecular crystals in our tests, it missed measured formation enthalpies by 0.09 eV per atom on average, and without dispersion forces made volumes 4% too large. Its competing phases and elements may have used any of our builds. Put on one zero, their energies agreed within 0.13 meV per atom in nine of ten, but about one magnetic run in fifty ended in another state."}, "notes": ["The hull is built from a list of measured and predicted phases of these elements, in the same method. Most of those were relaxed by a learned potential and then loosely by DFT, which in a few left the potential's cell as it was.", "In our tests the cohesive energies of 22 transition metals missed by 0.4 eV per atom on average, and a compound carries its elements' errors in proportion.", "The gap of a halide in r²SCAN is typically 25 to 35% too narrow, by our tests."], "caution": "Some of these results are doubtful; see the notes after them.", "values": {"formation_energy_eV_per_atom": -3.052, "energy_above_hull_meV_per_atom": 31, "cohesive_energy_eV_per_atom": 4.8, "band_gap_eV": 1.33, "gap_is_direct": false, "least_direct_gap_eV": 2.38, "density_g_per_cm3": 3.78, "volume_Å3_per_atom": 21.25, "magnetic_order": "none", "dimensions_of_bonding": 2, "is_polar": false, "nearest_neighbours_Å": {"Zr–F": 2.02, "In–F": 2.3}, "neighbours": {"In": "3 F at 2.30 Å [InF₃ trigonal pyramid]", "Zr": "6 F at 2.02 Å [ZrF₆ octahedron]", "F": "1 Zr at 2.02 Å and 1 In at 2.30 Å (Zr–F–In 174°)"}, "shortest_distances_of_other_pairs_Å": {"In–In": 3.53}, "lowest_mixture_of_other_formulas": [{"formula": "InZr3F15", "space_group": "R-3c", "share_of_atoms": 0.704, "formation_energy_eV_per_atom": -3.79, "structure_is_from": "the Materials Project"}, {"formula": "InF2", "space_group": "C2/c", "share_of_atoms": 0.167, "formation_energy_eV_per_atom": -2.498, "structure_is_from": "Alexandria"}, {"formula": "In", "share_of_atoms": 0.13}], "energy_above_that_mixture_meV_per_atom": 31}, "structure": {"cell": {"a": 5.794, "c": 6.579}, "sites": [["In", "2d", "1/3", "2/3", 0.5861], ["Zr", "1a", 0, 0, 0], ["F", "6i", 0.1629, 0.8371, 0.8209]], "relaxed_in": "r²SCAN", "before_relaxation": {"source": "a calculated one from the Open Quantum Materials Database", "space_group": "P-3m1", "cell": {"a": 5.894, "c": 4.767}, "sites": [["In", "2d", "1/3", "2/3", 0.3578], ["Zr", "1a", 0, 0, 0], ["F", "6i", 0.1644, 0.8356, 0.7603]]}}, "notes_on_the_results": {"notes": ["DFT reaches this structure both by itself and after a learned potential has taken the relaxation's first steps. No distortion of lower symmetry was looked for, except any that an order of spins or orbitals brings, so the crystal may be unstable against one.", "The crystal's relaxation moved far from the starting structure.", "Through its 3 F, In shares corners with 3 Zr. Through its 6 F, Zr shares corners with 6 In.", "The strongest bonds, judged by their lengths, form layers, and the shortest contact between those is In–In at 3.53 Å.", "The formation energy is relative to tetragonal In, ω-Zr (lower in r²SCAN than its usual form) and F₂ molecules.", "Another structure of this formula, one from Alexandria in space group C2/m, lies 10 meV per atom above the crystal.", "No moments survive from a start with parallel spins.", "The band gap is indirect, from Γ to K. The least direct gap lies at Γ."]}, "run_times": {"relaxation_and_ground_state": ["The learned potential PET-MAD, first guess at the structure, which DFT may not use (9 atoms): 11 s on 4 vCPUs (Intel Xeon).", "r²SCAN single point, 2 runs (9 atoms, 80 k-points, spin-polarised): 6 to 8 s each on 4 vCPUs (Intel Xeon).", "r²SCAN relaxation, 5 runs (9 atoms): from 5 s (4×4×4 k-mesh, 2 steps) to 15 s (48 k-points, 13 steps) on 4 vCPUs, summing to 47 s.", "r²SCAN relaxation (9 atoms, 288 k-points, 2 steps): 5 s on 16 vCPUs (AMD EPYC).", "r²SCAN single point with band energies, 2 runs (9 atoms, 4×4×4 k-mesh): 4 s (bands at 8 k-points) and 8 s (bands at 58 k-points) on 4 vCPUs (Intel Xeon).", "Together these used 6.9 vCPU-minutes."]}}